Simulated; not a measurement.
{"defect": "Zn in place of Al", "place": "0.1 Å into the amorphous Al₂O₃ from interface 2, amorphous InGaZn₄O₇ over amorphous Al₂O₃", "stack": "amorphous Al₂O₃ on amorphous InGaZn₄O₇", "series": ["Zn on the Al site of amorphous Al₂O₃ in a stack of amorphous Al₂O₃ on amorphous InGaZn₄O₇, by its depth at interface 2, amorphous InGaZn₄O₇ over amorphous Al₂O₃"], "model": "The clean cell has 273 atoms and is 11.0 × 11.0 Å in the plane. It repeats 14 Å of amorphous InGaZn₄O₇ and 11 Å of amorphous Al₂O₃, with no vacuum. The periodic stack has 14 Å of amorphous InGaZn₄O₇ and 11 Å of amorphous Al₂O₃, with two abrupt interfaces and no hydrogen. Both glasses were melted and quenched together, with walls to keep their cations from mixing, on the learned potential NEP89, and then annealed on the learned potential PET-MAD, while a restraint kept the layers from polarising along the normal. This one was chosen from 10 that r²SCAN relaxed, by their energies, gaps, built-in fields and odd coordinations. r²SCAN aged it by keeping whichever of 490 local disturbances lowered it, and relaxed its atoms and its period at a fixed area. The disorder of so small a cell leaves a built-in field of about 0.6 V/nm in the amorphous Al₂O₃, in r²SCAN. It is one model of many possible local structures.", "method": "Plane-wave PAW DFT in our DFT code, with waves that fade out about a cutoff of 510 eV and end at 561, the one k-point (¼, ¼, ¼) and 0.01 eV of Gaussian smearing. The meta-GGA r²SCAN and the screened hybrid HSE06 each relaxed all the atoms, at a fixed lattice. The learned potential PET-MAD, which knows no charge, relaxed 48 starts near this site and proposed 22 forms. Rough neutral single points, and then the relaxed states' orbitals, suggested which charges could be stable with the Fermi level between about -0.2 and 4.1 eV on HSE06's scale below. No charge past ±4 was tried, nor past ±2 in a cell that differs from the clean one only by an O atom or an added H. r²SCAN relaxed the likeliest forms, and some that were built by rule, with the charge 0 or −1. In each charge that it held, it also relaxed any new form among the lowest two that another learned potential found from those forms and 32 or more distortions. That search had two rounds, whose starts and forms are counted together, repeats included. The second had more and other distortions, and handed up to twice as many forms to r²SCAN. HSE06 relaxed the lowest of them and further starts, with the charge +1, 0 or −1. Each charge's lowest state was then solved again, in every functional, with a free spin and a search for lower electronic states. A charge counts only if it stays at the defect. Its periodic images are removed by this study's own solution of Komsa and Pasquarello's model, with a Gaussian charge and a fitted dipole between layers of calculated permittivity, lined up at the far atoms. As a check, HSE06 relaxed each state again in a cell of twice the area, without that search. A layer's band edges are calculated apart, in the same functional on a k-mesh, and lined up by the potential at its inner atoms. They are the bulk material's, and lack a thin layer's confinement, though a monolayer's are those of the lone sheet. A crystal's have r²SCAN's shift from spin–orbit coupling, which nothing else has, and a glass's lie in the tails of its bands. No energy has vibrations or temperature.", "known_errors": "Against 10 measured levels of dangling bonds at Si and SiC under SiO₂, HSE06 was 0.58 eV off on average (28% of the gap). That failed our check, as it did no better between like cases than predicting no change. On Si its +1/0 levels were on average 0.31 eV too low (28%), and its 0/−1 levels 0.13 eV too high (12%). On SiC those of a C adatom over a second-layer C, which may not be the measured centre, were 2.01 eV too high (62%). Against 46 measured levels of main-group defects in bulk crystals, placed in the middle of such stacks' channels, HSE06 gave a value for 43, and was 0.13 eV off on average (7% of the gap). That missed our marks, but beat predicting no change between like cases. Against 24 measured levels of transition metals placed likewise, HSE06 was 0.18 eV off on average (13% of the gap). That passed our check. Against 9 measured levels in insulators, which are less surely assigned, HSE06 gave a value for 7, and was 0.54 eV off on average (8% of the insulator's calculated gap), mostly too low. That missed our marks, but beat predicting no change between like cases. Against 36 measured valence offsets at insulators, HSE06 was 0.73 eV off on average (36% of their size), mostly too low. That missed our marks, but beat predicting no change between like cases. HSE06's isotropic hyperfine couplings were a median of 22% from 9 measured ones. That missed our marks, but beat predicting no change between like cases. A 4×4 k-mesh moved r²SCAN's formation energies of seven defects by up to 0.03 eV (about 1%) in a stack on Si that is 12 Å wide, and a Si vacancy's by 0.18 eV (about 5%) in one of 11 Å. The search for forms had one round unless the method says two, and it can miss a lower one, above all in a glass. After one round, a harder search put some charge over 0.1 eV lower in r²SCAN in 18 of 70 random defects, by 0.55 eV on average (19% of those formation energies) and up to 1.3. After two, a third round did so in 8 of 50 others, by 0.47 eV on average (23% of those formation energies) and up to 1.0. A state with fewer than two unpaired electrons had our DFT code's light search for lower electronic states, and its standard one lowered none of 180 such states. In 139 defects, VASP's r²SCAN levels on the same structures differed by 0.02 eV on average (0.8% of the first layer's HSE06 gap).", "notes": ["The defect may have further levels in its own layer's wider gap, since a charge whose orbital lies in the bands of amorphous InGaZn₄O₇ can't be kept on it here.", "A level within about 1 eV of an edge of amorphous Al₂O₃ may be that of a carrier which the glass traps by itself, beside the defect.", "In the cell of twice the area, the stack rearranged far from the defect in charge −1, so that gives no check."], "conventions": "Edges, levels and orbitals count from each functional's own valence edge of amorphous InGaZn₄O₇, where that layer comes nearest to the defect. A formation energy has the Fermi level there, and exchanges atoms with hcp Zn and fcc Al. A solid element has its r²SCAN structure, a dense k-mesh, and no spin unless it's Cr, Mn, Fe, Co or Ni. A hybrid's energy for a metal is a doubtful zero, as the program often warned there of an unstable state, and its search lowered Co and Ni by 0.1 to 0.3 eV an atom. Atoms keep their numbers in the clean stack. The near atoms' places count from the defect's centre, with z across the layers. Each is at its periodic image nearest that, so a bond may cross the cell's edge. An IAO charge is an atom's charge in our DFT code's intrinsic atomic orbitals. A distortion includes any shift of whole layers against each other, which so small a cell can exaggerate.", "the_site_in_the_clean_stack_in_HSE06": {"atoms": [{"atom": "Al175", "bonds_angstrom": ["O 1.712", "O 1.768", "O 1.773", "O 1.773"], "bond_angles_degrees": [99.4, 104.6, 105.5, 110.0, 111.0, 126.0], "iao_charge": 1.27}]}, "band_edges_eV": {"HSE06": {"amorphous InGaZn₄O₇": {"valence": 0.0, "conduction": 2.47}, "amorphous Al₂O₃": {"valence": -0.1, "conduction": 5.34}}, "HISS": {"amorphous InGaZn₄O₇": {"valence": 0.0, "conduction": 3.4}, "amorphous Al₂O₃": {"valence": -0.19, "conduction": 6.32}}, "TASK": {"amorphous InGaZn₄O₇": {"valence": 0.0, "conduction": 2.25}, "amorphous Al₂O₃": {"valence": -0.29, "conduction": 5.83}}, "r²SCAN": {"amorphous InGaZn₄O₇": {"valence": 0.0, "conduction": 1.32}, "amorphous Al₂O₃": {"valence": -0.13, "conduction": 4.24}}}, "lowest held charges as the Fermi level rises through the gap of amorphous InGaZn₄O₇": {"HSE06": ["0", "−1"], "HISS": ["0", "−1"], "TASK": ["−1"], "r²SCAN": ["−1"]}, "charge_transition_levels": [{"charges": "0/−1", "eV": {"HSE06": 0.83, "HISS": 1.29, "TASK": -0.05}, "against amorphous InGaZn₄O₇": {"in the gap": ["HSE06", "HISS"], "under the valence edge": ["TASK"]}, "in_HSE06": {"both_charges_can_be_the_lowest": true, "note": "The two charges differ in their bonds, so the distortion and any relaxation energy include that rebonding, which may have a barrier.", "from the edges of amorphous InGaZn₄O₇, eV": {"over_valence": 0.83, "under_conduction": 1.65}, "from the edges of amorphous Al₂O₃, eV": {"over_valence": 0.92, "under_conduction": 4.52}, "at the fixed atoms of charge 0": {"vertical_level_eV": 2.26, "relaxation_energy_eV": 1.43}}}], "charge_states": [{"charge": "0", "formation_energy_eV": {"HSE06": 6.36, "HISS": 6.6}, "in_HSE06": {"net_spin_moment_mu_B": 1, "atoms": [{"atom": "Zn274", "bonds_angstrom": {"O68": 1.862, "O130": 1.951, "O242": 1.966, "O212": 2.021}, "bond_angles_degrees": [87.0, 88.3, 109.1, 113.6, 120.8, 137.4], "iao_charge": 1.53}, {"atom": "O242", "bonds_angstrom": {"Al170": 1.867, "Zn58": 1.956, "Zn274": 1.966}, "bond_angles_degrees": [92.1, 123.4, 140.6], "iao_charge": -0.69, "iao_charge_in_the_clean_stack": -1.03}, {"atom": "Zn43", "bonds_angstrom": {"O95": 1.861, "O217": 1.892, "O235": 2.036, "O117": 2.233}, "bond_angles_degrees": [71.9, 78.3, 86.7, 98.3, 104.9, 166.4], "iao_charge": 1.51, "iao_charge_in_the_clean_stack": 1.5}, {"atom": "O89", "bonds_angstrom": {"Zn47": 1.949, "Zn50": 1.95, "Zn37": 2.03, "Zn39": 2.066}, "bond_angles_degrees": [96.4, 102.4, 109.9, 110.7, 113.0, 121.1], "iao_charge": -1.4, "iao_charge_in_the_clean_stack": -1.41}, {"atom": "O141", "bonds_angstrom": {"Al187": 1.806, "Zn26": 1.93, "Zn37": 1.956}, "bond_angles_degrees": [113.6, 120.2, 125.5], "iao_charge": -1.21, "iao_charge_in_the_clean_stack": -1.21}, {"atom": "Zn58", "bonds_angstrom": {"O95": 1.917, "O242": 1.956, "O113": 1.975, "O212": 2.094}, "bond_angles_degrees": [86.4, 86.5, 100.3, 117.4, 124.1, 130.8], "iao_charge": 1.51, "iao_charge_in_the_clean_stack": 1.52}, {"atom": "O235", "bonds_angstrom": {"Al159": 1.866, "Al184": 1.911, "Al170": 1.913, "Zn43": 2.036}, "bond_angles_degrees": [80.7, 99.0, 100.8, 103.8, 114.3, 145.1], "iao_charge": -1.0, "iao_charge_in_the_clean_stack": -0.99}], "new_bonds_angstrom": {"Zn43–O235": 2.04, "Zn58–O212": 2.09, "O68–Zn274": 1.86, "O130–Al145": 2.13, "O130–Zn274": 1.95, "Al170–O198": 2.17, "O212–Zn274": 2.02, "O242–Zn274": 1.97}, "broken_bonds_angstrom": {"Zn43–O89": 3.09, "Zn43–O141": 2.63, "Zn58–O235": 2.85}, "largest_move_of_a_host_atom_angstrom": {"within 5 Å": 0.76, "beyond": 0.72}, "hirshfeld_spins": {"O242": 0.74}, "hyperfine_couplings_MHz": [{"atom": "O242", "isotope": "O-17", "isotropic": -52.1, "principal_values": [-302.9, 72.5, 74.0]}, {"atom": "O205", "isotope": "O-17", "isotropic": -29.4, "principal_values": [-69.1, -9.7, -9.4]}, {"atom": "Zn58", "isotope": "Zn-67", "isotropic": -19.1, "principal_values": [-21.1, -19.1, -16.9]}, {"atom": "O214", "isotope": "O-17", "isotropic": -5.5, "principal_values": [-20.2, 1.8, 2.0]}], "localised_orbitals": [{"eV": 1.68, "spin": "down", "filling": 0.0, "share_on_the_near_atoms": 0.82, "largest_shares": {"O242": 0.7, "O205": 0.11}}], "included_correction_for_periodic_images_eV": 0.0, "near_atoms_angstrom": {"Zn274": [0.0, 0.0, 0.0], "O68": [1.52, -1.03, -0.31], "O130": [-1.66, -0.89, -0.49], "O242": [-0.8, 1.65, -0.71], "O212": [0.19, 0.93, 1.79], "O214": [0.26, 0.0, -2.49], "Zn58": [-0.04, 2.73, 0.74], "Al191": [1.45, -1.76, -2.01], "Al145": [-1.39, -0.83, -2.61], "Al187": [-1.56, -2.72, -0.48], "O126": [-0.33, -2.45, -1.98], "Zn29": [-3.17, 0.08, 0.17], "Ga7": [-0.61, -0.13, 3.12], "O113": [1.89, 2.57, 0.32], "Ga1": [3.09, -0.76, 0.59], "O141": [-0.44, -3.25, 0.83], "Al170": [-2.22, 2.23, -1.78], "Zn26": [1.45, -3.46, 0.48], "Zn37": [-1.28, -3.3, 2.6], "O235": [-1.45, 3.94, -1.42], "O95": [-0.64, 4.36, 1.54], "O217": [-1.7, -4.38, -1.23], "Al159": [-0.4, 4.12, -2.95], "Zn43": [-1.08, 5.34, 0.01], "Zn50": [-2.3, 4.6, 2.62], "O89": [-2.85, -4.56, 2.29], "O117": [-3.28, 4.93, -0.01], "Zn39": [-4.06, -4.36, 0.63], "Al184": [-2.86, 5.16, -1.81], "Zn47": [-4.13, -4.44, 3.76]}}, "change of HSE06's formation energy in a cell of twice the area, eV": -0.13}, {"charge": "−1", "formation_energy_eV": {"HSE06": 7.18, "HISS": 7.9, "r²SCAN": 6.36}, "in_HSE06": {"net_spin_moment_mu_B": 0, "atoms": [{"atom": "Zn274", "bonds_angstrom": {"O242": 1.857, "O68": 1.87, "O130": 1.987, "O212": 2.105}, "bond_angles_degrees": [89.2, 90.3, 104.2, 110.1, 121.3, 143.3], "iao_charge": 1.52}, {"atom": "Zn43", "bonds_angstrom": {"O95": 1.866, "O217": 1.896, "O235": 2.008, "O117": 2.217}, "bond_angles_degrees": [72.5, 78.7, 86.7, 100.1, 106.4, 166.0], "iao_charge": 1.51, "iao_charge_in_the_clean_stack": 1.5}, {"atom": "O89", "bonds_angstrom": {"Zn47": 1.934, "Zn50": 1.953, "Zn37": 2.03, "Zn39": 2.1}, "bond_angles_degrees": [97.5, 102.9, 109.8, 110.4, 111.9, 121.3], "iao_charge": -1.4, "iao_charge_in_the_clean_stack": -1.41}, {"atom": "O141", "bonds_angstrom": {"Al187": 1.803, "Zn26": 1.924, "Zn37": 1.941}, "bond_angles_degrees": [114.0, 119.2, 126.1], "iao_charge": -1.21, "iao_charge_in_the_clean_stack": -1.21}, {"atom": "Zn58", "bonds_angstrom": {"O242": 1.856, "O95": 1.94, "O113": 2.028, "O212": 2.165}, "bond_angles_degrees": [85.9, 87.4, 105.3, 113.0, 121.6, 132.4], "iao_charge": 1.5, "iao_charge_in_the_clean_stack": 1.52}, {"atom": "O235", "bonds_angstrom": {"Al159": 1.867, "Al170": 1.91, "Al184": 1.916, "Zn43": 2.008}, "bond_angles_degrees": [81.8, 98.7, 101.6, 109.5, 114.9, 142.0], "iao_charge": -1.0, "iao_charge_in_the_clean_stack": -0.99}], "new_bonds_angstrom": {"Zn43–O235": 2.01, "Zn58–O212": 2.16, "O68–Zn274": 1.87, "O130–Al145": 2.11, "O130–Zn274": 1.99, "O212–Zn274": 2.1, "O242–Zn274": 1.86}, "broken_bonds_angstrom": {"Zn43–O89": 3.07, "Zn43–O141": 2.65, "Zn58–O235": 2.84}, "largest_move_of_a_host_atom_angstrom": {"within 5 Å": 0.73, "beyond": 0.71}, "included_correction_for_periodic_images_eV": 0.09, "near_atoms_angstrom": {"Zn274": [0.02, 0.07, -0.06], "O68": [1.51, -1.04, -0.3], "O242": [-0.76, 1.65, -0.63], "O130": [-1.65, -0.92, -0.51], "O212": [0.31, 0.92, 1.84], "O214": [0.32, -0.07, -2.54], "Zn58": [-0.02, 2.73, 0.7], "Al191": [1.43, -1.74, -2.03], "Al145": [-1.37, -0.86, -2.6], "Zn29": [-3.09, 0.17, 0.11], "Ga7": [-0.55, -0.14, 3.1], "Al187": [-1.57, -2.73, -0.47], "O126": [-0.34, -2.47, -1.99], "Ga1": [3.07, -0.76, 0.59], "O113": [1.97, 2.71, 0.35], "O141": [-0.45, -3.26, 0.84], "Al170": [-2.07, 2.16, -1.66], "Zn26": [1.43, -3.42, 0.47], "Zn37": [-1.28, -3.32, 2.6], "O235": [-1.48, 3.95, -1.41], "O95": [-0.63, 4.36, 1.54], "O217": [-1.72, -4.38, -1.23], "Al159": [-0.41, 4.11, -2.94], "Zn43": [-1.12, 5.32, 0.02], "Zn50": [-2.31, 4.58, 2.59], "O89": [-2.85, -4.57, 2.29], "O117": [-3.3, 4.93, 0.0], "Zn39": [-4.09, -4.37, 0.61], "Al184": [-2.91, 5.16, -1.82], "Zn47": [-4.09, -4.42, 3.77]}}, "higher_forms_without_the_electronic_search": {"HSE06": [{"eV_higher": 0.04, "net_spin_moment_mu_B": 0, "new_bonds_angstrom": {"Zn43–O235": 2.05, "Zn58–O212": 2.2, "O68–Zn274": 1.88, "O130–Zn274": 1.93, "O212–Zn274": 2.07, "O242–Zn274": 1.86}, "broken_bonds_angstrom": {"Zn43–O89": 3.06, "Zn58–O235": 2.77}}]}}], "to_add_to_HSE06's_formation_energies_eV": {"with Al from amorphous Al₂O₃ that is in equilibrium with the element O": -7.49}, "charges_tried_and_not_held": {"HSE06": {"+1": "a hole lay in the stack's own filled states, wholly or in part"}, "r²SCAN": {"0": "a hole lay in the stack's own filled states, wholly or in part"}}, "agreement_of_the_functionals": {"formation_energies_of_one_sign": "2 of 2"}, "run_times": ["r²SCAN relaxation in our DFT code, 13 runs (273 atoms): 41 to 688 s each on 16 vCPUs (AMD EPYC, Intel Xeon, Intel Xeon 6975P-C).", "search of the defect's forms with the learned potential PET-MAD, 2 runs (273 atoms): 184 to 245 s each on 16 vCPUs (Intel Xeon).", "r²SCAN single point with a search for lower states in our DFT code, 2 runs (273 atoms): 156 to 502 s each on 16 vCPUs (AMD EPYC, Intel Xeon).", "r²SCAN rough single points on the proposed forms in our DFT code, 3 runs (273 atoms): 150 to 276 s each on 16 vCPUs (AMD EPYC, Intel Xeon).", "relaxations with a learned potential, and not DFT, 2 runs (273 atoms): 11 to 15 s each on one shared H100.", "HSE06 relaxation in our DFT code, 4 runs (273 atoms): 376 to 2,109 s each on 16 vCPUs (AMD EPYC, Intel Xeon).", "HSE06 single point with a search for lower states in our DFT code, 6 runs (273 atoms): 607 to 2,285 s each on 32 vCPUs (AMD EPYC).", "HSE06 relaxation in our DFT code, 2 runs (273 atoms): 1,102 to 2,904 s each on 32 vCPUs (AMD EPYC, Intel Xeon).", "HISS single point with a search for lower states in our DFT code, 3 runs (273 atoms): 625 to 1,459 s each on 32 vCPUs (AMD EPYC).", "TASK single point with a search for lower states in our DFT code, 3 runs (273 atoms): 135 to 290 s each on 16 vCPUs (AMD EPYC).", "HSE06 relaxation in our DFT code (546 atoms): 30 s on one H200.", "HSE06 relaxation in our DFT code, 2 runs (546 atoms): 47 to 111 s each on one H100."]}